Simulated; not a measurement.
{"formula": "MnGa2S4", "space_group": "I-4", "property": "electronic permittivity and Born charges", "method": {"name": "HSE06 perturbation theory, with the ions held, on the structure from r²SCAN, in its magnetic order and averaged over that order's domains", "program": "dft", "known_error": "In our tests of HSE06 on 15 magnetic insulators, beside four in which it gave no value or didn't finish, the electronic permittivity was typically 6% from the measured one, and no crystal's mean error was much over 10%, except in two compounds of Eu, whose values were 20 and 51% too high."}, "notes": ["The indices and the reflectance, at normal incidence, hold well below the gap and above the vibrations, and the polarisability is by Clausius and Mossotti's relation. A single permittivity is a mean over directions, and the single index and the reflectance follow from the mean electronic permittivity. The principal indices are listed lowest first, and the birefringence is their spread.", "Tensors have x along a and y in the plane of a and b, and a Born tensor is that of the atom at its site's listed position, with a row for each direction of the field. An element's sites are numbered in the structure's order.", "The structure's stability wasn't tested in HSE06.", "The remaining notes are on the crystal's structure and ground state.", "r²SCAN can choose the wrong magnetic order, or give one to a crystal that really has none."], "caution": "Some of these results are doubtful; see the notes after them.", "structure": {"cell": {"a": 5.457, "c": 10.281}, "sites": [["Mn", "2a", 0, 0, 0], ["Ga", "2b", 0, 0, 0.5], ["Ga", "2c", 0, 0.5, 0.25], ["S", "8g", 0.2394, 0.24, 0.369]], "relaxed_in": "r²SCAN", "starting_structure": "a calculated one from the Materials Project"}, "values": {"electronic_permittivity": 5.12, "refractive_index": 2.26, "principal_refractive_indices": [2.258, 2.258, 2.272], "birefringence": 0.013, "reflectance_below_the_gap": 0.15, "electronic_polarisability_Å3_per_formula_unit": 21.1, "electronic_permittivity_tensor": [[5.1, 0, 0], [0, 5.1, 0], [0, 0, 5.16]], "born_charges_e": [{"site": "Mn", "mean": 1.94, "tensor": [[2.1, 0.27, 0], [-0.27, 2.1, 0], [0, 0, 1.62]]}, {"site": "Ga1", "mean": 2.7, "tensor": [[2.75, -0.5, 0], [0.5, 2.75, 0], [0, 0, 2.59]]}, {"site": "Ga2", "mean": 2.66, "tensor": [[2.43, 0.26, 0], [-0.26, 2.43, 0], [0, 0, 3.11]]}, {"site": "S", "mean": -1.82, "tensor": [[-1.69, -0.36, -0.36], [-0.35, -1.95, 0.52], [-0.27, 0.52, -1.83]]}]}, "ground_state": {"method": "r²SCAN", "program": "dft", "energy_above_hull_meV_per_atom": 0, "magnetic_order": "antiferromagnetic"}, "notes_on_the_results": {"notes": ["The field's k-mesh was a little too coarse. So HSE06's response is corrected by half of the change that PBEsol+U shows from that mesh to a converged one, since HSE06's electronic permittivity changed by about that share in our tests. Uncorrected, the mean electronic permittivity is 5.03.", "The remaining notes are on the crystal's structure and ground state.", "Without a U, the gap in r²SCAN of a compound with moments on an open d shell can be several times too narrow."]}, "run_times": {"this_property": ["HSE06 single point (14 atoms, 18 k-points, spin-polarised): 30 s on 16 vCPUs (AMD EPYC).", "HSE06 DFPT permittivity and Born charges with their ground state (14 atoms, 18 k-points, spin-polarised): 17 min on 32 vCPUs (AMD EPYC).", "PBEsol+U single point (14 atoms, 32 k-points, spin-polarised): 23 s on 4 vCPUs (AMD EPYC).", "PBEsol+U single point (14 atoms, 140 k-points, spin-polarised): 16 s on 16 vCPUs (AMD EPYC).", "PBEsol+U single point with band energies, 2 runs (14 atoms, 140 k-points, spin-polarised): 16 s (bands at 16 k-points) and 34 s (bands at 100 k-points) on 16 vCPUs (AMD EPYC).", "PBEsol+U DFPT permittivity and Born charges with their ground state (14 atoms, 18 k-points, spin-polarised): 69 s on 16 vCPUs (AMD EPYC).", "PBEsol+U DFPT permittivity and Born charges with their ground state (14 atoms, 60 k-points, 576-point k-mesh for the field's response in a reduced basis, spin-polarised): 8.1 min on 32 vCPUs (AMD EPYC).", "Together these used 14 vCPU-hours."]}}